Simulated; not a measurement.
{"formula": "K2UTcO6", "space_group": "Fm-3m", "property": "refractive index and optical absorption", "method": {"name": "r²SCAN by independent particles, moved to HSE06's gap, without excitons, local fields, phonons or spin–orbit coupling", "program": "dft", "known_error": "We have no test on magnets, and in our tests on 54 other crystals with direct gaps over 1.2 eV, it missed the refractive index measured below the gap by 3% on average."}, "notes": ["Spin–orbit coupling, which is left out, may change the gap and this spectrum.", "The onsets share the error of HSE06's gap. In our one test on a magnet of a 4d or 5d metal HSE06's gap was about 2 eV wider than the measured one, and in 44 magnetic insulators of 3d metals it missed by 0.7 eV on average.", "The remaining notes are on the crystal's structure and ground state.", "With spin–orbit coupling a gap in r²SCAN is usually too narrow, so it needn't be nearer the real one than the gap without.", "r²SCAN can choose the wrong magnetic order, or give one to a crystal that really has none."], "caution": "Some of these results are doubtful; see the notes after them.", "structure": {"cell": {"a": 8.191}, "sites": [["K", "8c", 0.25, 0.25, 0.25], ["U", "4a", 0, 0, 0], ["Tc", "4b", 0.5, 0.5, 0.5], ["O", "24e", 0.2551, 0, 0]], "relaxed_in": "r²SCAN", "starting_structure": "a calculated one from the Alexandria database"}, "values": {"refractive_index_at_long_wavelengths": 2.4, "electronic_permittivity": 5.75, "refractive_index_at_589_nm": 2.63, "abbe_number": null, "onset_of_direct_absorption_at_1_per_μm_eV": 2.54, "onset_above_band_gap_eV": 0.7, "onset_of_direct_absorption_at_10_per_μm_eV": 2.93, "direct_absorption_at_589_nm_per_μm": 0, "efficiency_of_an_ideal_solar_cell_0.5_μm_thick_by_direct_absorption_percent": 8.4}, "ground_state": {"method": "r²SCAN", "program": "dft", "energy_above_hull_meV_per_atom": 0, "magnetic_order": "antiferromagnetic"}, "notes_on_the_results": {"notes": ["Every transition is moved up by 1.50 eV, which makes the least direct gap 2.14 eV, as in HSE06. The band gap in HSE06 is 1.85 eV, and without phonons nothing is absorbed between the two.", "The transition across r²SCAN's least direct gap is forbidden or nearly so: its Kane energy 2|p|²/m is under 0.01 eV. No transition at that point up to 3.0 eV higher has a mean Kane energy of 1 eV.", "Direct absorption that is under 1 per μm, but can still matter in a thick piece, begins at the least direct gap of 2.14 eV.", "Some polarisation reaches 1 per μm at 2.53 eV, and at 2.80 eV all of them do, a spread of 0.27 eV.", "Up to 9 eV, the mean ε₂, smoothed by 0.1 eV, has 6 peaks, of which the lowest in energy and the most prominent are 7.9 at 3.4 eV, 4.6 at 4.7 eV, 5.6 at 5.4 eV and 5.6 at 6.0 eV.", "The mean index rises by 0.3936 from 656 to 486 nm, for an Abbe number of 4.1, which doesn't count, since the crystal absorbs at or near those wavelengths.", "Sunlight (AM1.5G) offers 18.4 mA/cm² above the band gap of 1.85 eV, of which a film 500 nm thick on a mirror, with no reflection at its front, absorbs 6.0 by direct transitions. With only the radiative loss of a perfect absorber with that gap, a film's efficiency would be 8.4%. That is as uncertain as the absorption near the edge.", "The shift exceeds the gap that it corrects, so the strength of the absorption near the edge is uncertain. Where that absorption is strong, the index is uncertain too, even at long wavelengths. In a magnet one shift for all transitions is crude, and those within an ion's own shell, which colour many such crystals, are missing. Its magnetic order, with its orbitals, has less symmetry than the given structure, and so adds to any difference between polarisations. Domains, or warmth, would average that part out. With uranium, spin–orbit coupling could lower the edge by anything from almost nothing to about 1.2 eV, and no value from this spectrum is corrected for that. If p, d or f levels of uranium form a band edge, spin–orbit coupling mixes them, which can brighten a weak or forbidden transition, though not one that parity forbids, and can shrink the spread between polarisations. r²SCAN misplaces the f levels of uranium, so the transitions from or to them are unreliable.", "The order of its spins splits polarisations that the given structure makes alike, so the spread of the onsets is unsure, and the birefringence may owe something to that order.", "The remaining notes are on the crystal's structure and ground state.", "Without a U, the gap in r²SCAN of a compound with moments on an open d shell can be several times too narrow."]}, "run_times": {"this_property": ["HSE06 single point (20 atoms, 32 k-points, spin-polarised): 1.9 min on 16 vCPUs (Intel Xeon).", "r²SCAN single point with independent-particle optics, 2 runs (20 atoms, 150 k-points, spin-polarised): 26 s (1 k-point for the optics, 60 empty bands) and 4.2 min (94 empty bands, k·p interpolation between the k-points) on 16 vCPUs.", "Together these used 1.8 vCPU-hours."]}}